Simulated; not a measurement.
{"material": "amorphous Nb₀.₈Mg₀.₂O₁.₈₉N₀.₂₁ on 4H-SiC", "family": "amorphous insulators on GaN and silicon carbide", "design": {"channel": "4H-SiC", "host": "Nb", "guest": "Mg", "share": 0.2, "nitrogen": 0.1}, "what": "one periodic stack of amorphous Nb₀.₈Mg₀.₂O₁.₈₉N₀.₂₁ and 4H-SiC(0001), with two interfaces", "formula": "Mg6Nb24C120H24N8O66Si120", "method": "Quenched from the melt with the learned potential PET-MAD, and partly relaxed in r²SCAN with the channel's inner planes held. The barriers use this stack's line-up, HSE06 edges for the channel, and dielectric-dependent PBE0 edges for the vibrating glass. The channel is two mirrored halves, whose backs are capped with hydrogen and face each other across a gap.", "check_against_measurements": {"summary": "Barriers for holes were compared with 18 photoemission values from three groups, mostly of simple oxides on GaN. A change of insulator within one group's values was 0.63 eV off, against 1.03 eV for predicting no change, but among the metal oxides alone it was hardly better than predicting no change. Barriers for electrons failed the same check (1.6 eV off, no better than no change), and oxynitrides, the interface's own dipole and the other properties are unchecked.", "properties": {"barrier for holes": {"bar": "missed, with an error in a change of 0.63 eV, where 0.5 was allowed and predicting no change gives 1.03", "least_change_taken_as_resolved": "0.65 eV"}}, "failed": {"barrier for electrons": "an error in a change of 1.63 eV, against a bar of 0.50 and 1.60 for predicting no change"}}, "known_limit": "Against 12 measured cases on GaN and SiC, ten of this method's conduction edges were within about 0.8 eV, as often high as low. MgO's was about 3 eV too low, and that of an oxide of Al and Ti 1.5 eV too high. So a change in the barrier for electrons between insulators was no better than predicting none.", "caveats": ["By our own rule, a cell is partly crystallised if its cations' strongest Bragg peak is over half a perfect crystal's. Glassy ones have 0.15 to 0.4 of it, and some lie between.", "The hybrid's gaps of these glasses can miss those of real films by about 2 eV either way. Silica's is 9.9 eV against a measured 8.9 (Afanas'ev and Stesmans, 2000), and MgO's barriers on GaN are 2.3 eV for holes and 0.1 for electrons, against a measured 1.2 and 2.8 (Supardan and colleagues, 2019)."], "quench_ps": 14.1, "partly_crystallised": false, "strongest_bragg_peak_of_the_cations": 0.225, "barriers_ev": {"electrons": 0.138, "holes": 1.472}, "r2scan_gap_at_one_k_point_ev": 1.686, "largest_force_left_ev_angstrom": 0.035, "structure_from_learned_potential": {"lattice_angstrom": [[9.228, 5.328, 0.0], [-9.228, 5.328, 0.0], [0.0, 0.0, 46.843]], "sites_fractional": [["Si", 0.0029, 0.5034, 0.5863], ["Si", 0.1608, 0.8287, 0.5874], ["Si", 0.9983, 0.9984, 0.5862], ["Si", 0.1667, 0.3324, 0.5844], ["Si", 0.3403, 0.6742, 0.586], ["Si", 0.3336, 0.1691, 0.5855], ["Si", 0.4975, 0.4983, 0.5848], ["Si", 0.6655, 0.8384, 0.5861], ["Si", 0.5012, 0.0042, 0.5824], ["Si", 0.6686, 0.3361, 0.5866], ["Si", 0.8319, 0.6672, 0.5849], ["Si", 0.833, 0.1674, 0.5849], ["C", 0.1688, 0.6683, 0.5727], ["C", 0.3284, 0.9987, 0.5729], ["C", 0.1651, 0.1648, 0.5719], ["C", 0.3329, 0.5024, 0.5721], ["C", 0.5018, 0.8365, 0.5706], ["C", 0.5007, 0.3337, 0.5718], ["C", 0.6643, 0.6682, 0.5729], ["C", 0.8343, 0.0013, 0.5721], ["C", 0.6693, 0.1706, 0.5711], ["C", 0.836, 0.5026, 0.5722], ["C", 0.9997, 0.8339, 0.5722], ["C", 0.0004, 0.3353, 0.5724], ["Si", 0.1669, 0.6671, 0.5319], ["Si", 0.3314, 0.9993, 0.5317], ["Si", 0.1661, 0.1659, 0.5314], ["Si", 0.3331, 0.5006, 0.5315], ["Si", 0.5003, 0.8334, 0.5309], ["Si", 0.5002, 0.3333, 0.5315], ["Si", 0.6661, 0.667, 0.5318], ["Si", 0.8334, 0.0001, 0.5316], ["Si", 0.6676, 0.1677, 0.5311], ["Si", 0.834, 0.5004, 0.5317], ["Si", 0.0004, 0.8336, 0.5316], ["Si", 0.9999, 0.3339, 0.5316], ["C", 0.1667, 0.5, 0.5179], ["C", 0.3333, 0.8333, 0.5179], ["C", 0.1667, 1.0, 0.5179], ["C", 0.3333, 0.3333, 0.5179], ["C", 0.5, 0.6667, 0.5179], ["C", 0.5, 0.1667, 0.5179], ["C", 0.6667, 0.5, 0.5179], ["C", 0.8333, 0.8333, 0.5179], ["C", 0.6667, 1.0, 0.5179], ["C", 0.8333, 0.3333, 0.5179], ["C", 0.0, 0.6667, 0.5179], ["C", 0.0, 0.1667, 0.5179], ["Si", 0.1667, 0.5, 0.4775], ["Si", 0.3333, 0.8333, 0.4775], ["Si", 0.1667, 1.0, 0.4775], ["Si", 0.3333, 0.3333, 0.4775], ["Si", 0.5, 0.6667, 0.4775], ["Si", 0.5, 0.1667, 0.4775], ["Si", 0.6667, 0.5, 0.4775], ["Si", 0.8333, 0.8333, 0.4775], ["Si", 0.6667, 1.0, 0.4775], ["Si", 0.8333, 0.3333, 0.4775], ["Si", 0.0, 0.6667, 0.4775], ["Si", 0.0, 0.1667, 0.4775], ["C", 0.1667, 0.6667, 0.4641], ["C", 0.3333, 0.0, 0.4641], ["C", 0.1667, 0.1667, 0.4641], ["C", 0.3333, 0.5, 0.4641], ["C", 0.5, 0.8333, 0.4641], ["C", 0.5, 0.3333, 0.4641], ["C", 0.6667, 0.6667, 0.4641], ["C", 0.8333, 0.0, 0.4641], ["C", 0.6667, 0.1667, 0.4641], ["C", 0.8333, 0.5, 0.4641], ["C", 0.0, 0.8333, 0.4641], ["C", 0.0, 0.3333, 0.4641], ["Si", 0.1667, 0.6667, 0.4238], ["Si", 0.3333, 0.0, 0.4238], ["Si", 0.1667, 0.1667, 0.4238], ["Si", 0.3333, 0.5, 0.4238], ["Si", 0.5, 0.8333, 0.4238], ["Si", 0.5, 0.3333, 0.4238], ["Si", 0.6667, 0.6667, 0.4238], ["Si", 0.8333, 0.0, 0.4238], ["Si", 0.6667, 0.1667, 0.4238], ["Si", 0.8333, 0.5, 0.4238], ["Si", 0.0, 0.8333, 0.4238], ["Si", 0.0, 0.3333, 0.4238], ["C", 1.0, 0.5, 0.4104], ["C", 0.1667, 0.8333, 0.4104], ["C", 0.0, 0.0, 0.4104], ["C", 0.1667, 0.3333, 0.4104], ["C", 0.3333, 0.6667, 0.4104], ["C", 0.3333, 0.1667, 0.4104], ["C", 0.5, 0.5, 0.4104], ["C", 0.6667, 0.8333, 0.4104], ["C", 0.5, 1.0, 0.4104], ["C", 0.6667, 0.3333, 0.4104], ["C", 0.8333, 0.6667, 0.4104], ["C", 0.8333, 0.1667, 0.4104], ["Si", 1.0, 0.5, 0.37], ["Si", 0.1667, 0.8333, 0.37], ["Si", 0.0, 0.0, 0.37], ["Si", 0.1667, 0.3333, 0.37], ["Si", 0.3333, 0.6667, 0.37], ["Si", 0.3333, 0.1667, 0.37], ["Si", 0.5, 0.5, 0.37], ["Si", 0.6667, 0.8333, 0.37], ["Si", 0.5, 1.0, 0.37], ["Si", 0.6667, 0.3333, 0.37], ["Si", 0.8333, 0.6667, 0.37], ["Si", 0.8333, 0.1667, 0.37], ["C", 0.1667, 0.6667, 0.3566], ["C", 0.3333, 0.0, 0.3566], ["C", 0.1667, 0.1667, 0.3566], ["C", 0.3333, 0.5, 0.3566], ["C", 0.5, 0.8333, 0.3566], ["C", 0.5, 0.3333, 0.3566], ["C", 0.6667, 0.6667, 0.3566], ["C", 0.8333, 0.0, 0.3566], ["C", 0.6667, 0.1667, 0.3566], ["C", 0.8333, 0.5, 0.3566], ["C", 0.0, 0.8333, 0.3566], ["C", 0.0, 0.3333, 0.3566], ["H", 0.1667, 0.6667, 0.3337], ["H", 0.3333, 0.0, 0.3337], ["H", 0.1667, 0.1667, 0.3337], ["H", 0.3333, 0.5, 0.3337], ["H", 0.5, 0.8333, 0.3337], ["H", 0.5, 0.3333, 0.3337], ["H", 0.6667, 0.6667, 0.3337], ["H", 0.8333, 0.0, 0.3337], ["H", 0.6667, 0.1667, 0.3337], ["H", 0.8333, 0.5, 0.3337], ["H", 0.0, 0.8333, 0.3337], ["H", 0.0, 0.3333, 0.3337], ["Si", 0.0007, 0.5028, 0.0002], ["Si", 0.1642, 0.834, 0.0006], ["Si", 0.0003, 0.0044, 0.001], ["Si", 0.1635, 0.3346, 0.0011], ["Si", 0.3302, 0.6644, 0.9985], ["Si", 0.3315, 0.1685, 0.0006], ["Si", 0.5028, 0.5033, 0.9998], ["Si", 0.6674, 0.8402, 0.9981], ["Si", 0.4961, 0.0022, 0.9993], ["Si", 0.667, 0.3368, 0.0007], ["Si", 0.8333, 0.6701, 0.0007], ["Si", 0.8306, 0.1719, 0.0001], ["C", 0.1674, 0.668, 0.0132], ["C", 0.3305, 0.0013, 0.0134], ["C", 0.1662, 0.1695, 0.0141], ["C", 0.3336, 0.5011, 0.0127], ["C", 0.4974, 0.8335, 0.0119], ["C", 0.4996, 0.3353, 0.0133], ["C", 0.6671, 0.672, 0.0129], ["C", 0.8329, 0.0046, 0.0128], ["C", 0.6634, 0.168, 0.0136], ["C", 0.8345, 0.5033, 0.0137], ["C", 0.9991, 0.8365, 0.0138], ["C", 0.9983, 0.3361, 0.0139], ["Si", 0.1672, 0.6669, 0.0537], ["Si", 0.3329, 0.0001, 0.0537], ["Si", 0.1666, 0.1671, 0.0541], ["Si", 0.3337, 0.5006, 0.0535], ["Si", 0.4994, 0.833, 0.0529], ["Si", 0.5, 0.3337, 0.0537], ["Si", 0.6667, 0.6679, 0.0534], ["Si", 0.8329, 0.0006, 0.0535], ["Si", 0.666, 0.1667, 0.0537], ["Si", 0.8337, 0.5005, 0.0539], ["Si", 0.9998, 0.8338, 0.054], ["Si", 0.9995, 0.3337, 0.054], ["C", 0.1667, 0.5, 0.0671], ["C", 0.3333, 0.8333, 0.0671], ["C", 0.1667, 1.0, 0.0671], ["C", 0.3333, 0.3333, 0.0671], ["C", 0.5, 0.6667, 0.0671], ["C", 0.5, 0.1667, 0.0671], ["C", 0.6667, 0.5, 0.0671], ["C", 0.8333, 0.8333, 0.0671], ["C", 0.6667, 1.0, 0.0671], ["C", 0.8333, 0.3333, 0.0671], ["C", 0.0, 0.6667, 0.0671], ["C", 0.0, 0.1667, 0.0671], ["Si", 0.1667, 0.5, 0.1075], ["Si", 0.3333, 0.8333, 0.1075], ["Si", 0.1667, 1.0, 0.1075], ["Si", 0.3333, 0.3333, 0.1075], ["Si", 0.5, 0.6667, 0.1075], ["Si", 0.5, 0.1667, 0.1075], ["Si", 0.6667, 0.5, 0.1075], ["Si", 0.8333, 0.8333, 0.1075], ["Si", 0.6667, 1.0, 0.1075], ["Si", 0.8333, 0.3333, 0.1075], ["Si", 0.0, 0.6667, 0.1075], ["Si", 0.0, 0.1667, 0.1075], ["C", 0.1667, 0.6667, 0.121], ["C", 0.3333, 0.0, 0.121], ["C", 0.1667, 0.1667, 0.121], ["C", 0.3333, 0.5, 0.121], ["C", 0.5, 0.8333, 0.121], ["C", 0.5, 0.3333, 0.121], ["C", 0.6667, 0.6667, 0.121], ["C", 0.8333, 0.0, 0.121], ["C", 0.6667, 0.1667, 0.121], ["C", 0.8333, 0.5, 0.121], ["C", 0.0, 0.8333, 0.121], ["C", 0.0, 0.3333, 0.121], ["Si", 0.1667, 0.6667, 0.1613], ["Si", 0.3333, 0.0, 0.1613], ["Si", 0.1667, 0.1667, 0.1613], ["Si", 0.3333, 0.5, 0.1613], ["Si", 0.5, 0.8333, 0.1613], ["Si", 0.5, 0.3333, 0.1613], ["Si", 0.6667, 0.6667, 0.1613], ["Si", 0.8333, 0.0, 0.1613], ["Si", 0.6667, 0.1667, 0.1613], ["Si", 0.8333, 0.5, 0.1613], ["Si", 0.0, 0.8333, 0.1613], ["Si", 0.0, 0.3333, 0.1613], ["C", 1.0, 0.5, 0.1746], ["C", 0.1667, 0.8333, 0.1746], ["C", 0.0, 0.0, 0.1746], ["C", 0.1667, 0.3333, 0.1746], ["C", 0.3333, 0.6667, 0.1746], ["C", 0.3333, 0.1667, 0.1746], ["C", 0.5, 0.5, 0.1746], ["C", 0.6667, 0.8333, 0.1746], ["C", 0.5, 1.0, 0.1746], ["C", 0.6667, 0.3333, 0.1746], ["C", 0.8333, 0.6667, 0.1746], ["C", 0.8333, 0.1667, 0.1746], ["Si", 1.0, 0.5, 0.215], ["Si", 0.1667, 0.8333, 0.215], ["Si", 0.0, 0.0, 0.215], ["Si", 0.1667, 0.3333, 0.215], ["Si", 0.3333, 0.6667, 0.215], ["Si", 0.3333, 0.1667, 0.215], ["Si", 0.5, 0.5, 0.215], ["Si", 0.6667, 0.8333, 0.215], ["Si", 0.5, 1.0, 0.215], ["Si", 0.6667, 0.3333, 0.215], ["Si", 0.8333, 0.6667, 0.215], ["Si", 0.8333, 0.1667, 0.215], ["C", 0.1667, 0.6667, 0.2285], ["C", 0.3333, 0.0, 0.2285], ["C", 0.1667, 0.1667, 0.2285], ["C", 0.3333, 0.5, 0.2285], ["C", 0.5, 0.8333, 0.2285], ["C", 0.5, 0.3333, 0.2285], ["C", 0.6667, 0.6667, 0.2285], ["C", 0.8333, 0.0, 0.2285], ["C", 0.6667, 0.1667, 0.2285], ["C", 0.8333, 0.5, 0.2285], ["C", 0.0, 0.8333, 0.2285], ["C", 0.0, 0.3333, 0.2285], ["H", 0.1667, 0.6667, 0.2513], ["H", 0.3333, 0.0, 0.2513], ["H", 0.1667, 0.1667, 0.2513], ["H", 0.3333, 0.5, 0.2513], ["H", 0.5, 0.8333, 0.2513], ["H", 0.5, 0.3333, 0.2513], ["H", 0.6667, 0.6667, 0.2513], ["H", 0.8333, 0.0, 0.2513], ["H", 0.6667, 0.1667, 0.2513], ["H", 0.8333, 0.5, 0.2513], ["H", 0.0, 0.8333, 0.2513], ["H", 0.0, 0.3333, 0.2513], ["N", 0.0607, 0.0037, 0.8448], ["Nb", 0.3284, 0.3354, 0.6433], ["O", 0.9185, 0.7246, 0.8112], ["O", 0.2559, 0.0946, 0.9144], ["Nb", 0.8653, 0.043, 0.6501], ["O", 0.4553, 0.5534, 0.8524], ["O", 0.8833, 0.6363, 0.6752], ["O", 0.152, 0.3947, 0.7801], ["N", 0.3619, 0.7023, 0.6227], ["O", 0.0083, 0.0159, 0.9657], ["N", 0.34, 0.8311, 0.6677], ["N", 0.2068, 0.9542, 0.7909], ["O", 0.9967, 0.567, 0.7803], ["O", 0.4015, 0.8982, 0.9118], ["Nb", 0.4178, 0.357, 0.7076], ["O", 0.6921, 0.7116, 0.9199], ["O", 0.2041, 0.472, 0.661], ["O", 0.821, 0.5094, 0.9236], ["Nb", 0.6503, 0.54, 0.9334], ["N", 0.1073, 0.6075, 0.6879], ["O", 0.8807, 0.8854, 0.6718], ["Nb", 0.4301, 0.6797, 0.8229], ["O", 0.474, 0.476, 0.62], ["O", 0.9881, 0.9861, 0.6219], ["Mg", 0.8271, 0.3322, 0.6406], ["O", 0.171, 0.7392, 0.7416], ["O", 0.4318, 0.7839, 0.8567], ["O", 0.8715, 0.5893, 0.7314], ["O", 0.8647, 0.3491, 0.6819], ["O", 0.8373, 0.6734, 0.9655], ["O", 0.2531, 0.3521, 0.9213], ["Nb", 0.1339, 0.2834, 0.7475], ["O", 0.507, 0.014, 0.6169], ["O", 0.3209, 0.1661, 0.9656], ["Mg", 0.9616, 0.0116, 0.7075], ["N", 0.1867, 0.8208, 0.8592], ["O", 0.2085, 0.3424, 0.7094], ["O", 0.2696, 0.2034, 0.7473], ["O", 0.3031, 0.5751, 0.8999], ["Mg", 0.8522, 0.8935, 0.9359], ["O", 0.0132, 0.506, 0.6222], ["O", 0.6889, 0.4589, 0.7853], ["O", 0.311, 0.1886, 0.6761], ["Nb", 0.1406, 0.1182, 0.8758], ["Nb", 0.5267, 0.6395, 0.7662], ["O", 0.1278, 0.8791, 0.6777], ["Nb", 0.9605, 0.7913, 0.6501], ["Nb", 0.0995, 0.8683, 0.8252], ["O", 0.8226, 0.1913, 0.9654], ["Nb", 0.8347, 0.6177, 0.775], ["O", 0.3648, 0.0191, 0.721], ["O", 0.6829, 0.9658, 0.67], ["O", 0.3227, 0.6506, 0.9626], ["O", 0.8358, 0.6796, 0.6198], ["Nb", 0.0611, 0.4069, 0.6924], ["O", 0.9645, 0.1229, 0.7424], ["O", 0.5701, 0.8035, 0.7997], ["Mg", 0.4277, 0.0791, 0.9311], ["O", 0.0056, 0.5053, 0.9649], ["O", 0.3472, 0.2423, 0.8682], ["O", 0.4428, 0.5293, 0.7977], ["O", 0.9853, 0.8201, 0.9178], ["O", 0.1332, 0.8025, 0.6231], ["O", 0.485, 0.9989, 0.9649], ["O", 0.1535, 0.329, 0.9661], ["N", 0.9803, 0.1774, 0.6755], ["O", 0.0682, 0.4336, 0.734], ["O", 0.3769, 0.675, 0.7548], ["O", 0.7337, 0.7229, 0.7637], ["Nb", 0.361, 0.4199, 0.8799], ["O", 0.0093, 0.079, 0.9122], ["O", 0.479, 0.4983, 0.7369], ["O", 0.1458, 0.8201, 0.9658], ["O", 0.4497, 0.4655, 0.6749], ["O", 0.6639, 0.8606, 0.6207], ["Nb", 0.167, 0.1636, 0.9393], ["O", 0.672, 0.8572, 0.9633], ["Nb", 0.2892, 0.7679, 0.8831], ["Nb", 0.0077, 0.6935, 0.9374], ["O", 0.644, 0.194, 0.9181], ["O", 0.1337, 0.6476, 0.9164], ["O", 0.5156, 0.4335, 0.9059], ["O", 0.6794, 0.3409, 0.6204], ["O", 0.5722, 0.3316, 0.709], ["Nb", 0.5171, 0.9001, 0.6459], ["O", 0.9894, 0.3593, 0.9197], ["O", 0.3341, 0.1861, 0.6208], ["O", 0.5347, 0.0956, 0.6675], ["N", 0.0482, 0.9034, 0.7312], ["Nb", 0.1752, 0.4865, 0.9326], ["O", 0.8406, 0.1711, 0.6205], ["O", 0.2553, 0.65, 0.8071], ["O", 0.1762, 0.3193, 0.6194], ["Mg", 0.4913, 0.8399, 0.9445], ["Nb", 0.0461, 0.7284, 0.7125], ["Nb", 0.196, 0.644, 0.6477], ["O", 0.6749, 0.3478, 0.9658], ["Nb", 0.2226, 0.9992, 0.7514], ["O", 0.5199, 0.5085, 0.9649], ["Nb", 0.8005, 0.3136, 0.9375], ["Nb", 0.1677, 0.5817, 0.7689], ["O", 0.1523, 0.2989, 0.8696], ["Nb", 0.3548, 0.0219, 0.6813], ["Mg", 0.7713, 0.4498, 0.6989]]}, "structure_after_r2scan": {"lattice_angstrom": [[9.228, 5.328, 0.0], [-9.228, 5.328, 0.0], [0.0, 0.0, 46.843]], "sites_fractional": [["Si", 0.0055, 0.5019, 0.5863], ["Si", 0.1616, 0.827, 0.5872], ["Si", 0.9991, 0.9967, 0.5853], ["Si", 0.1675, 0.3303, 0.5837], ["Si", 0.3408, 0.6705, 0.5852], ["Si", 0.3337, 0.1676, 0.5849], ["Si", 0.4976, 0.4959, 0.5844], ["Si", 0.6656, 0.8362, 0.5854], ["Si", 0.5013, 0.0013, 0.5826], ["Si", 0.6706, 0.3337, 0.5867], ["Si", 0.8327, 0.6657, 0.5847], ["Si", 0.8342, 0.1646, 0.585], ["C", 0.17, 0.6669, 0.5725], ["C", 0.3294, 0.9975, 0.5729], ["C", 0.1657, 0.1633, 0.5712], ["C", 0.3336, 0.4999, 0.5715], ["C", 0.5019, 0.8348, 0.5703], ["C", 0.5025, 0.3322, 0.5719], ["C", 0.6647, 0.6661, 0.5729], ["C", 0.8346, 0.9993, 0.5717], ["C", 0.6696, 0.1677, 0.5713], ["C", 0.8373, 0.5011, 0.5724], ["C", 0.0002, 0.8319, 0.5719], ["C", 0.0008, 0.3332, 0.5723], ["Si", 0.167, 0.6668, 0.5318], ["Si", 0.3315, 0.9991, 0.5317], ["Si", 0.1662, 0.1656, 0.5312], ["Si", 0.3333, 0.5002, 0.5312], ["Si", 0.5003, 0.8333, 0.5308], ["Si", 0.5007, 0.333, 0.5315], ["Si", 0.666, 0.6665, 0.5317], ["Si", 0.8334, 0.9998, 0.5314], ["Si", 0.6677, 0.1672, 0.5313], ["Si", 0.8344, 0.5001, 0.5319], ["Si", 0.0005, 0.8331, 0.5315], ["Si", 0.9998, 0.3335, 0.5316], ["C", 0.1667, 0.5, 0.5179], ["C", 0.3333, 0.8333, 0.5179], ["C", 0.1667, 1.0, 0.5179], ["C", 0.3333, 0.3333, 0.5179], ["C", 0.5, 0.6667, 0.5179], ["C", 0.5, 0.1667, 0.5179], ["C", 0.6667, 0.5, 0.5179], ["C", 0.8333, 0.8333, 0.5179], ["C", 0.6667, 1.0, 0.5179], ["C", 0.8333, 0.3333, 0.5179], ["C", 0.0, 0.6667, 0.5179], ["C", 0.0, 0.1667, 0.5179], ["Si", 0.1667, 0.5, 0.4775], ["Si", 0.3333, 0.8333, 0.4775], ["Si", 0.1667, 1.0, 0.4775], ["Si", 0.3333, 0.3333, 0.4775], ["Si", 0.5, 0.6667, 0.4775], ["Si", 0.5, 0.1667, 0.4775], ["Si", 0.6667, 0.5, 0.4775], ["Si", 0.8333, 0.8333, 0.4775], ["Si", 0.6667, 1.0, 0.4775], ["Si", 0.8333, 0.3333, 0.4775], ["Si", 0.0, 0.6667, 0.4775], ["Si", 0.0, 0.1667, 0.4775], ["C", 0.1667, 0.6667, 0.4641], ["C", 0.3333, 0.0, 0.4641], ["C", 0.1667, 0.1667, 0.4641], ["C", 0.3333, 0.5, 0.4641], ["C", 0.5, 0.8333, 0.4641], ["C", 0.5, 0.3333, 0.4641], ["C", 0.6667, 0.6667, 0.4641], ["C", 0.8333, 0.0, 0.4641], ["C", 0.6667, 0.1667, 0.4641], ["C", 0.8333, 0.5, 0.4641], ["C", 0.0, 0.8333, 0.4641], ["C", 0.0, 0.3333, 0.4641], ["Si", 0.1667, 0.6667, 0.4238], ["Si", 0.3333, 0.0, 0.4238], ["Si", 0.1667, 0.1667, 0.4238], ["Si", 0.3333, 0.5, 0.4238], ["Si", 0.5, 0.8333, 0.4238], ["Si", 0.5, 0.3333, 0.4238], ["Si", 0.6667, 0.6667, 0.4238], ["Si", 0.8333, 0.0, 0.4238], ["Si", 0.6667, 0.1667, 0.4238], ["Si", 0.8333, 0.5, 0.4238], ["Si", 0.0, 0.8333, 0.4238], ["Si", 0.0, 0.3333, 0.4238], ["C", 1.0, 0.5, 0.4104], ["C", 0.1667, 0.8333, 0.4104], ["C", 0.0, 0.0, 0.4104], ["C", 0.1667, 0.3333, 0.4104], ["C", 0.3333, 0.6667, 0.4104], ["C", 0.3333, 0.1667, 0.4104], ["C", 0.5, 0.5, 0.4104], ["C", 0.6667, 0.8333, 0.4104], ["C", 0.5, 1.0, 0.4104], ["C", 0.6667, 0.3333, 0.4104], ["C", 0.8333, 0.6667, 0.4104], ["C", 0.8333, 0.1667, 0.4104], ["Si", 1.0, 0.5, 0.37], ["Si", 0.1667, 0.8333, 0.37], ["Si", 0.0, 0.0, 0.37], ["Si", 0.1667, 0.3333, 0.37], ["Si", 0.3333, 0.6667, 0.37], ["Si", 0.3333, 0.1667, 0.37], ["Si", 0.5, 0.5, 0.37], ["Si", 0.6667, 0.8333, 0.37], ["Si", 0.5, 1.0, 0.37], ["Si", 0.6667, 0.3333, 0.37], ["Si", 0.8333, 0.6667, 0.37], ["Si", 0.8333, 0.1667, 0.37], ["C", 0.1667, 0.6667, 0.3566], ["C", 0.3333, 0.0, 0.3566], ["C", 0.1667, 0.1667, 0.3566], ["C", 0.3333, 0.5, 0.3566], ["C", 0.5, 0.8333, 0.3566], ["C", 0.5, 0.3333, 0.3566], ["C", 0.6667, 0.6667, 0.3566], ["C", 0.8333, 0.0, 0.3566], ["C", 0.6667, 0.1667, 0.3566], ["C", 0.8333, 0.5, 0.3566], ["C", 0.0, 0.8333, 0.3566], ["C", 0.0, 0.3333, 0.3566], ["H", 0.1667, 0.6667, 0.3337], ["H", 0.3333, 0.0, 0.3337], ["H", 0.1667, 0.1667, 0.3337], ["H", 0.3333, 0.5, 0.3337], ["H", 0.5, 0.8333, 0.3337], ["H", 0.5, 0.3333, 0.3337], ["H", 0.6667, 0.6667, 0.3337], ["H", 0.8333, 0.0, 0.3337], ["H", 0.6667, 0.1667, 0.3337], ["H", 0.8333, 0.5, 0.3337], ["H", 0.0, 0.8333, 0.3337], ["H", 0.0, 0.3333, 0.3337], ["Si", 0.9999, 0.4997, 0.0002], ["Si", 0.1641, 0.8316, 0.0004], ["Si", 0.9996, 0.0012, 0.0012], ["Si", 0.1627, 0.3316, 0.001], ["Si", 0.3293, 0.6609, 0.9984], ["Si", 0.3312, 0.1662, 0.0007], ["Si", 0.5022, 0.5005, 0.9997], ["Si", 0.6674, 0.8366, 0.998], ["Si", 0.4956, 0.9998, 0.999], ["Si", 0.666, 0.3345, 0.0003], ["Si", 0.8333, 0.6677, 0.0004], ["Si", 0.8301, 0.169, 0.0002], ["C", 0.1669, 0.6657, 0.0131], ["C", 0.3304, 0.9991, 0.0133], ["C", 0.1655, 0.1672, 0.014], ["C", 0.3329, 0.4983, 0.0126], ["C", 0.4972, 0.8312, 0.0116], ["C", 0.4992, 0.3331, 0.0133], ["C", 0.667, 0.6693, 0.0128], ["C", 0.8323, 0.0019, 0.0128], ["C", 0.6629, 0.166, 0.0133], ["C", 0.8336, 0.5009, 0.0134], ["C", 0.9989, 0.8338, 0.0137], ["C", 0.998, 0.3335, 0.0138], ["Si", 0.1671, 0.6664, 0.0535], ["Si", 0.3328, 0.9996, 0.0536], ["Si", 0.1664, 0.1668, 0.0541], ["Si", 0.3335, 0.5, 0.0534], ["Si", 0.4992, 0.8325, 0.0528], ["Si", 0.4999, 0.3332, 0.0537], ["Si", 0.6667, 0.6674, 0.0533], ["Si", 0.8327, 0.0002, 0.0535], ["Si", 0.6657, 0.1664, 0.0536], ["Si", 0.8335, 0.5001, 0.0537], ["Si", 0.9997, 0.8333, 0.0539], ["Si", 0.9994, 0.3333, 0.0539], ["C", 0.1667, 0.5, 0.0671], ["C", 0.3333, 0.8333, 0.0671], ["C", 0.1667, 1.0, 0.0671], ["C", 0.3333, 0.3333, 0.0671], ["C", 0.5, 0.6667, 0.0671], ["C", 0.5, 0.1667, 0.0671], ["C", 0.6667, 0.5, 0.0671], ["C", 0.8333, 0.8333, 0.0671], ["C", 0.6667, 1.0, 0.0671], ["C", 0.8333, 0.3333, 0.0671], ["C", 0.0, 0.6667, 0.0671], ["C", 0.0, 0.1667, 0.0671], ["Si", 0.1667, 0.5, 0.1075], ["Si", 0.3333, 0.8333, 0.1075], ["Si", 0.1667, 1.0, 0.1075], ["Si", 0.3333, 0.3333, 0.1075], ["Si", 0.5, 0.6667, 0.1075], ["Si", 0.5, 0.1667, 0.1075], ["Si", 0.6667, 0.5, 0.1075], ["Si", 0.8333, 0.8333, 0.1075], ["Si", 0.6667, 1.0, 0.1075], ["Si", 0.8333, 0.3333, 0.1075], ["Si", 0.0, 0.6667, 0.1075], ["Si", 0.0, 0.1667, 0.1075], ["C", 0.1667, 0.6667, 0.121], ["C", 0.3333, 0.0, 0.121], ["C", 0.1667, 0.1667, 0.121], ["C", 0.3333, 0.5, 0.121], ["C", 0.5, 0.8333, 0.121], ["C", 0.5, 0.3333, 0.121], ["C", 0.6667, 0.6667, 0.121], ["C", 0.8333, 0.0, 0.121], ["C", 0.6667, 0.1667, 0.121], ["C", 0.8333, 0.5, 0.121], ["C", 0.0, 0.8333, 0.121], ["C", 0.0, 0.3333, 0.121], ["Si", 0.1667, 0.6667, 0.1613], ["Si", 0.3333, 0.0, 0.1613], ["Si", 0.1667, 0.1667, 0.1613], ["Si", 0.3333, 0.5, 0.1613], ["Si", 0.5, 0.8333, 0.1613], ["Si", 0.5, 0.3333, 0.1613], ["Si", 0.6667, 0.6667, 0.1613], ["Si", 0.8333, 0.0, 0.1613], ["Si", 0.6667, 0.1667, 0.1613], ["Si", 0.8333, 0.5, 0.1613], ["Si", 0.0, 0.8333, 0.1613], ["Si", 0.0, 0.3333, 0.1613], ["C", 1.0, 0.5, 0.1746], ["C", 0.1667, 0.8333, 0.1746], ["C", 0.0, 0.0, 0.1746], ["C", 0.1667, 0.3333, 0.1746], ["C", 0.3333, 0.6667, 0.1746], ["C", 0.3333, 0.1667, 0.1746], ["C", 0.5, 0.5, 0.1746], ["C", 0.6667, 0.8333, 0.1746], ["C", 0.5, 1.0, 0.1746], ["C", 0.6667, 0.3333, 0.1746], ["C", 0.8333, 0.6667, 0.1746], ["C", 0.8333, 0.1667, 0.1746], ["Si", 1.0, 0.5, 0.215], ["Si", 0.1667, 0.8333, 0.215], ["Si", 0.0, 0.0, 0.215], ["Si", 0.1667, 0.3333, 0.215], ["Si", 0.3333, 0.6667, 0.215], ["Si", 0.3333, 0.1667, 0.215], ["Si", 0.5, 0.5, 0.215], ["Si", 0.6667, 0.8333, 0.215], ["Si", 0.5, 1.0, 0.215], ["Si", 0.6667, 0.3333, 0.215], ["Si", 0.8333, 0.6667, 0.215], ["Si", 0.8333, 0.1667, 0.215], ["C", 0.1667, 0.6667, 0.2285], ["C", 0.3333, 0.0, 0.2285], ["C", 0.1667, 0.1667, 0.2285], ["C", 0.3333, 0.5, 0.2285], ["C", 0.5, 0.8333, 0.2285], ["C", 0.5, 0.3333, 0.2285], ["C", 0.6667, 0.6667, 0.2285], ["C", 0.8333, 0.0, 0.2285], ["C", 0.6667, 0.1667, 0.2285], ["C", 0.8333, 0.5, 0.2285], ["C", 0.0, 0.8333, 0.2285], ["C", 0.0, 0.3333, 0.2285], ["H", 0.1667, 0.6667, 0.2513], ["H", 0.3333, 0.0, 0.2513], ["H", 0.1667, 0.1667, 0.2513], ["H", 0.3333, 0.5, 0.2513], ["H", 0.5, 0.8333, 0.2513], ["H", 0.5, 0.3333, 0.2513], ["H", 0.6667, 0.6667, 0.2513], ["H", 0.8333, 0.0, 0.2513], ["H", 0.6667, 0.1667, 0.2513], ["H", 0.8333, 0.5, 0.2513], ["H", 0.0, 0.8333, 0.2513], ["H", 0.0, 0.3333, 0.2513], ["N", 0.0538, 0.9655, 0.8463], ["Nb", 0.3282, 0.333, 0.6427], ["O", 0.9045, 0.6706, 0.8142], ["O", 0.2534, 0.0779, 0.9152], ["Nb", 0.8757, 0.0368, 0.6493], ["O", 0.4524, 0.5184, 0.8528], ["O", 0.8839, 0.6155, 0.6745], ["O", 0.1534, 0.3674, 0.7814], ["N", 0.3628, 0.6908, 0.6219], ["O", 0.0062, 0.0072, 0.9659], ["N", 0.3442, 0.8165, 0.668], ["N", 0.1872, 0.896, 0.7934], ["O", 0.0145, 0.5478, 0.7799], ["O", 0.4106, 0.8874, 0.9109], ["Nb", 0.4321, 0.3456, 0.7056], ["O", 0.6925, 0.6926, 0.9192], ["O", 0.2234, 0.4603, 0.6627], ["O", 0.8253, 0.5017, 0.9234], ["Nb", 0.649, 0.5234, 0.9342], ["N", 0.11, 0.5833, 0.6884], ["O", 0.8882, 0.8754, 0.6708], ["Nb", 0.4435, 0.656, 0.8244], ["O", 0.4725, 0.4737, 0.6196], ["O", 0.9906, 0.9863, 0.6206], ["Mg", 0.836, 0.331, 0.6408], ["O", 0.1917, 0.7349, 0.7424], ["O", 0.4459, 0.7657, 0.8568], ["O", 0.889, 0.5654, 0.7315], ["O", 0.878, 0.3313, 0.6819], ["O", 0.8396, 0.6713, 0.965], ["O", 0.2529, 0.3391, 0.9211], ["Nb", 0.1401, 0.2483, 0.7498], ["O", 0.5033, 0.0035, 0.6172], ["O", 0.3202, 0.1629, 0.9657], ["Mg", 0.9809, 0.9957, 0.7064], ["N", 0.1855, 0.7782, 0.8591], ["O", 0.2195, 0.3025, 0.7118], ["O", 0.2518, 0.155, 0.7562], ["O", 0.2965, 0.5546, 0.8984], ["Mg", 0.8499, 0.8731, 0.9369], ["O", 0.0218, 0.5035, 0.6223], ["O", 0.7002, 0.4131, 0.7818], ["O", 0.3189, 0.1775, 0.6754], ["Nb", 0.1366, 0.0847, 0.8765], ["Nb", 0.5368, 0.6125, 0.7673], ["O", 0.1322, 0.861, 0.6783], ["Nb", 0.9625, 0.7723, 0.6506], ["Nb", 0.0849, 0.8203, 0.8277], ["O", 0.8216, 0.1855, 0.9654], ["Nb", 0.8431, 0.5815, 0.776], ["O", 0.3663, 0.0102, 0.7212], ["O", 0.6937, 0.962, 0.6695], ["O", 0.3222, 0.6436, 0.9624], ["O", 0.8365, 0.6762, 0.6197], ["Nb", 0.0719, 0.3812, 0.6931], ["O", 0.9669, 0.1014, 0.7404], ["O", 0.5793, 0.7736, 0.7991], ["Mg", 0.4323, 0.0692, 0.9297], ["O", 0.0032, 0.4988, 0.9648], ["O", 0.3463, 0.2098, 0.8681], ["O", 0.4516, 0.5002, 0.7981], ["O", 0.9879, 0.806, 0.9161], ["O", 0.1354, 0.8005, 0.6227], ["O", 0.4847, 0.9939, 0.9645], ["O", 0.1521, 0.3238, 0.9657], ["N", 0.0019, 0.1707, 0.6741], ["O", 0.0913, 0.4165, 0.7339], ["O", 0.3846, 0.647, 0.7547], ["O", 0.7409, 0.6841, 0.7643], ["Nb", 0.3577, 0.3835, 0.8802], ["O", 0.0092, 0.0621, 0.9124], ["O", 0.4831, 0.4687, 0.7379], ["O", 0.1473, 0.817, 0.9655], ["O", 0.4634, 0.4584, 0.6743], ["O", 0.6632, 0.8573, 0.6201], ["Nb", 0.1652, 0.151, 0.9398], ["O", 0.6724, 0.8487, 0.963], ["Nb", 0.3011, 0.7456, 0.8836], ["Nb", 0.0113, 0.6851, 0.9376], ["O", 0.6489, 0.1886, 0.9176], ["O", 0.1411, 0.6401, 0.9175], ["O", 0.5144, 0.4065, 0.9074], ["O", 0.6853, 0.3362, 0.6205], ["O", 0.5821, 0.3129, 0.7066], ["Nb", 0.5248, 0.8969, 0.6462], ["O", 0.9906, 0.3513, 0.9196], ["O", 0.3317, 0.1845, 0.6201], ["O", 0.5369, 0.0795, 0.6677], ["N", 0.0532, 0.8792, 0.7316], ["Nb", 0.176, 0.4754, 0.9328], ["O", 0.8447, 0.1661, 0.6207], ["O", 0.2712, 0.6235, 0.808], ["O", 0.1784, 0.3204, 0.6186], ["Mg", 0.4925, 0.8336, 0.9454], ["Nb", 0.0616, 0.7047, 0.7127], ["Nb", 0.208, 0.6323, 0.6483], ["O", 0.6734, 0.3453, 0.9651], ["Nb", 0.2175, 0.9552, 0.754], ["O", 0.5191, 0.5037, 0.9649], ["Nb", 0.8027, 0.3081, 0.9376], ["Nb", 0.1833, 0.5549, 0.7697], ["O", 0.1517, 0.2684, 0.8698], ["Nb", 0.3567, 0.0097, 0.682], ["Mg", 0.7842, 0.4295, 0.6998]]}, "definitions": "The barrier for holes is the channel's valence edge less the insulator's, and that for electrons is the insulator's conduction edge less the channel's. By our own rule, the glass's valence edge passes over one filled level for every 20 anions, which in oxides usually puts it 0.2 to 0.7 eV under the highest, and with nitrogen can put it further. Its conduction edge passes over up to as many empty levels that are spread over fewer than ten atoms.", "run_times": ["r²SCAN and HSE06 on the channel's crystal (8 atoms): 8 s on 16 vCPUs (Intel Xeon).", "melt, quench and vibrations of the glass with PET-MAD, 6 runs (105 atoms): 1,628 to 2,137 s each on 4 vCPUs (AMD EPYC).", "r²SCAN relaxation of the glass in the DFT code, 6 runs (105 atoms): 255 to 582 s each on 16 vCPUs (AMD EPYC, Intel Xeon).", "levels of the glass in the DFT code, once with HSE06 and twice with dielectric-dependent PBE0, 6 runs (105 atoms): 247 to 848 s each on 16 vCPUs (AMD EPYC, Intel Xeon).", "melt and quench of the insulator on the channel with PET-MAD, 10 runs (272 atoms): 800 to 2,025 s each on 16 vCPUs (AMD EPYC, Intel Xeon).", "r²SCAN relaxation of the stack in the DFT code, 10 runs (368 atoms): 185 to 612 s each on 16 vCPUs (AMD EPYC, Intel Xeon)."]}